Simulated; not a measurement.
{"formula": "CsRb2Ga9", "space_group": "I-4m2", "property": "relaxed structure and formation energy", "method": {"name": "r²SCAN", "program": "dft", "known_error": "On alloys and other crystals with few anions or none in our tests, it missed measured formation enthalpies by 0.05 eV per atom and volumes by 1.5% on average. Its competing phases and elements may have used any of our builds. Put on one zero, their energies agreed within 0.13 meV per atom in nine of ten, but about one magnetic run in fifty ended in another state."}, "notes": ["A learned potential took the relaxation's first steps, and DFT finished it. No distortion of lower symmetry was looked for, except any that an order of spins or orbitals brings, so the crystal may be unstable against one.", "The hull is built from a list of measured and predicted phases of these elements, in the same method. Most of those were relaxed by a learned potential and then loosely by DFT, which in a few left the potential's cell as it was.", "A label such as Ga1 counts that element's sites, in the structure's order.", "The formation energy is relative to bcc Cs, bcc Rb and α-Ga.", "Our list of phases has no other structure of this formula, so none was compared."], "caution": "Some of these results are doubtful; see the notes after them.", "values": {"formation_energy_eV_per_atom": -0.222, "energy_above_hull_meV_per_atom": 4, "cohesive_energy_eV_per_atom": 2.53, "band_gap_eV": 0.36, "gap_is_direct": false, "least_direct_gap_eV": 0.56, "density_g_per_cm3": 5.13, "volume_Å3_per_atom": 25.12, "magnetic_order": "none", "dimensions_of_bonding": 3, "is_polar": false, "nearest_neighbours_Å": {"Ga–Ga": 2.45, "Cs–Ga": 3.65, "Rb–Rb": 3.7}, "neighbours": {"Cs": "12 Ga (4 at 3.65 and 8 at 3.77 Å) and 4 Rb at 3.70 Å", "Rb": "1 Rb at 3.70 Å, 2 Cs at 3.70 Å and 16 Ga at 3.70 to 4.08 Å", "Ga1": "4 Ga at 2.55 Å and 4 Rb at 3.70 Å", "Ga2": "6 Ga at 2.58 to 2.81 Å, 1 Cs at 3.65 Å and 4 Rb (2 at 3.71 and 2 at 4.08 Å) [2 more Ga at 3.69 to 3.96 Å]", "Ga3": "5 Ga at 2.45 to 2.81 Å, 3 Rb (2 at 3.71 and 1 at 3.81 Å) and 2 Cs at 3.77 Å"}, "lowest_mixture_of_other_formulas": [{"formula": "RbGa3", "space_group": "I-4m2", "share_of_atoms": 0.667, "formation_energy_eV_per_atom": -0.226, "structure_is_from": "the Materials Project"}, {"formula": "CsGa3", "space_group": "I-4m2", "share_of_atoms": 0.333, "formation_energy_eV_per_atom": -0.226, "structure_is_from": "the Materials Project"}], "energy_above_that_mixture_meV_per_atom": 4}, "structure": {"cell": {"a": 6.306, "c": 15.162}, "sites": [["Cs", "2a", 0, 0, 0], ["Rb", "4f", 0, 0.5, 0.1281], ["Ga", "2b", 0, 0, 0.5], ["Ga", "8i", 0.2074, 0, 0.2246], ["Ga", "8i", 0.3061, 0, 0.3898]], "relaxed_in": "r²SCAN", "before_relaxation": {"source": "a calculated one from the Open Quantum Materials Database", "space_group": "I-4m2", "cell": {"a": 6.412, "c": 15.387}, "sites": [["Cs", "2a", 0, 0, 0], ["Rb", "4f", 0, 0.5, 0.1288], ["Ga", "2b", 0, 0, 0.5], ["Ga", "8i", 0.2082, 0, 0.2245], ["Ga", "8i", 0.3056, 0, 0.3906]]}}, "notes_on_the_results": {"notes": ["With a gap as narrow as this crystal's, r²SCAN can put the wrong valley lowest, as it does in Ge.", "The relaxed crystal is itself among the listed phases, one from OQMD.", "No moments survive from a start with parallel spins.", "The band gap is indirect, from a point near k = (0.39, 0.08, 1) to the zone-boundary point k = (0.5, 0.5, 0). The least direct gap lies at a point near k = (0.41, 0.41, 0). Here k is in the reciprocal axes of the conventional cell.", "In r²SCAN, a gap as narrow as this crystal's is often half the real one, or less."]}, "run_times": {"relaxation_and_ground_state": ["The learned potential PET-MAD, first guess at the structure, which DFT may not use (12 atoms): 14 s on 4 vCPUs (AMD EPYC).", "r²SCAN single point, 2 runs (12 atoms): 14 s (147 k-points) and 21 s (32 k-points, spin-polarised) on 4 vCPUs (Intel Xeon).", "r²SCAN relaxation (12 atoms, 75 k-points, 5 steps): 18 s on 4 vCPUs (Intel Xeon).", "r²SCAN single point with band energies, 2 runs (12 atoms, 75 k-points): 8 s (bands at 62 k-points) and 13 s (bands at 63 k-points) on 16 vCPUs.", "r²SCAN single point with band energies, 2 runs (12 atoms, 75 k-points): 30 s (bands at 37 k-points) and 39 s (bands at 29 k-points) on 4 vCPUs (Intel Xeon).", "Together these used 15 vCPU-minutes."]}}